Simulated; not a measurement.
{"formula": "K2LaAcTe4", "space_group": "P2/m", "property": "effective masses", "method": {"name": "r²SCAN+rVV10 without spin–orbit coupling or phonons, as the bare bands' conductivity masses, averaged over each edge's carriers at 300 K", "program": "The DFT code and BoltzTraP2 26.3.1", "known_error": "In our tests against HSE06 with spin–orbit coupling, r²SCAN's mean masses were 8% off for the electrons of 12 semiconductors and 13% off for the holes of nine, which were mostly too light."}, "notes": ["A carrier's mass is the harmonic mean over directions.", "The distance to the next band is the least at one k-point, among the states within 0.1 eV of the edge.", "Spin–orbit coupling on its heavy atoms can change the masses markedly.", "Coordinates of k are in the reciprocal axes of the conventional cell.", "The remaining notes are on the crystal's structure and ground state.", "The gap in r²SCAN+rVV10 is typically 20 to 30% too narrow, by our tests.", "With spin–orbit coupling a gap in r²SCAN+rVV10 is usually too narrow, so it needn't be nearer the real one than the gap without."], "values": {"electron_mass_mₑ": 0.59, "electron_masses_by_direction_mₑ": {"at 13° from a": 0.52, "along b": 0.58, "at 13° from the normal to the ab plane": 0.7}, "electron_density_of_states_mass_mₑ": 0.97, "effective_density_of_conduction_states_at_300_K_per_cm3": 2.4e+19, "conduction_bottom_at": "zone-boundary point k = (0.5, 0.5, −0.5)", "distance_to_the_next_conduction_band_eV": 0.02, "hole_mass_mₑ": 0.89, "hole_masses_by_direction_mₑ": {"along a": 0.69, "along b": 0.69, "normal to the ab plane": 2.2}, "hole_density_of_states_mass_mₑ": 1.5, "effective_density_of_valence_states_at_300_K_per_cm3": 4.4e+19, "valence_top_at": "Γ", "distance_to_the_next_valence_band_eV": 0.0}, "structure": {"cell": {"a": 8.235, "b": 4.753, "c": 8.541, "beta": 108.74}, "sites": [["K", "1a", 0, 0, 0], ["K", "1e", 0.5, 0.5, 0], ["La", "1f", 0, 0.5, 0.5], ["Ac", "1g", 0.5, 0, 0.5], ["Te", "2m", 0.2343, 0, 0.7221], ["Te", "2n", 0.2513, 0.5, 0.2738]], "relaxed_in": "r²SCAN+rVV10", "starting_structure": "a calculated one from the Alexandria database"}, "ground_state": {"method": "r²SCAN+rVV10", "program": "dft", "energy_above_hull_meV_per_atom": 3, "magnetic_order": "none"}, "notes_on_the_results": {"notes": ["Two bands meet at the valence top, to within 5 meV."]}, "run_times": {"this_property": ["r²SCAN+rVV10 single point with band energies, 6 runs (8 atoms, 32 k-points): from 7 s (bands at 52 k-points) to 51 s (bands at 320 k-points) on 16 vCPUs, summing to 2.8 min.", "BoltzTraP2, band interpolation and Boltzmann transport (8 atoms, 6 bands, 820 irreducible k-points): 34 s on 4 vCPUs (Intel Xeon).", "Together these used 47 vCPU-minutes."]}}